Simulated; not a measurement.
{"formula": "TiV5Mn6", "space_group": "Cmmm", "property": "plasma frequency and Fermi velocity", "method": {"name": "r²SCAN", "program": "The DFT code and BoltzTraP2 26.3.1", "known_error": "In our tests on 28 metals, its plasma frequencies missed the measured ones by 13% in the median and were mostly too high, most of all in the magnets Fe and FeSn, at 1.7 and 2.6 times the measured."}, "notes": ["BoltzTraP2 interpolated the bands from 1530 irreducible k-points. The sums over the Fermi surface are at 300 K, without spin–orbit coupling. The plasma frequency is Drude's, unscreened. All electrons are taken to have one mean free path λ, which isn't calculated. Correlations that make electrons heavier are left out.", "These are the figures of the magnetic order that is given, and can change much with that order.", "The remaining notes are on the crystal's structure and ground state.", "r²SCAN can give a metal moments that are too large, or that the real one lacks, and can choose the wrong order.", "r²SCAN's large moments on V made several metals' volumes over 5% too large in our tests."], "values": {"plasma_frequency_eV": 4.18, "rms_fermi_velocity_1e5_m_per_s": 4.14, "resistivity_times_mean_free_path_1e-16_ohm_m2": 12.9, "lowest_plasma_frequency_eV": 4.04, "highest_plasma_frequency_eV": 4.29, "resistivity_times_mean_free_path_along_best_axis_1e-16_ohm_m2": 12.4, "resistivity_times_mean_free_path_along_worst_axis_1e-16_ohm_m2": 13.5, "spin_polarisation_of_current_percent": 28}, "structure": {"cell": {"a": 4.205, "b": 12.626, "c": 5.969}, "sites": [["Ti", "2a", 0, 0, 0], ["V", "2d", 0, 0, 0.5], ["V", "4i", 0, 0.3343, 0], ["V", "4j", 0, 0.3333, 0.5], ["Mn", "4l", 0, 0.5, 0.2544], ["Mn", "8n", 0, 0.1687, 0.2533]], "relaxed_in": "r²SCAN", "starting_structure": "a calculated one from the Alexandria database"}, "ground_state": {"method": "r²SCAN", "program": "dft", "energy_above_hull_meV_per_atom": 9, "magnetic_order": "ferrimagnetic"}, "notes_on_the_results": {"notes": ["The plasma frequency is 4.29 eV along a, 4.19 along c and 4.04 along b, with a root mean square of 4.18.", "The resistivity times λ is 12.4 × 10⁻¹⁶ Ω m² along a, 12.8 along c and 13.5 along b, with a harmonic mean of 12.9.", "The mean plasma frequency is 3.34 eV for the majority spin and 2.51 eV for the minority spin, which add in squares. In these sums the two spins have 0.26 and 0.26 states per eV and atom, with root-mean-square velocities of 4.68 and 3.52 × 10⁵ m/s. With one relaxation time, the current's spin polarisation is 28%, in favour of the majority spin."]}, "run_times": {"this_property": ["r²SCAN single point with band energies, 11 runs (12 atoms, 540 k-points, spin-polarised): from 28 s (bands at 99 k-points) to 53 s (bands at 320 k-points) on 16 vCPUs, summing to 6.9 min.", "BoltzTraP2, band interpolation and Boltzmann transport, 4 runs (12 atoms, 20 bands): from 7 s (99 irreducible k-points) to 22 s (1,530 irreducible k-points) on 4 vCPUs, summing to 48 s.", "Together these used 1.9 vCPU-hours."]}}